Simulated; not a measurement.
{"formula": "Li2MgIrO4", "space_group": "P2/m", "property": "magnetic ground state among collinear orders", "method": {"name": "r²SCAN", "program": "The DFT code, and the DFT code for spin–orbit coupling, in r²SCAN's locally collinear form", "known_error": "On oxides and halides that come out as metals without a U in our tests, it told rightly whether a magnet has a net moment or is an antiferromagnet in 25 of 44, and gave moments to 32 of 38 that have no magnetic order. Its competing phases and elements may have used any of our builds. Put on one zero, their energies agreed within 0.13 meV per atom in nine of ten, but about one magnetic run in fifty ended in another state."}, "notes": ["The moments are spins alone, and a site's is that within a sphere whose radius is about 0.4 of its atom's shortest bond. That holds only a third to three quarters of a 4d or 5d ion's spin.", "A label such as O1 counts that element's sites, in the structure's order.", "The values with spin–orbit coupling rest on a further run, with no atom moved and the spins started along c. All the others leave it out.", "Without a U, r²SCAN can turn an insulating oxide or halide with moments into a metal.", "The magnetic orders were compared without spin–orbit coupling, which is strong on Ir, and can change which is lowest.", "r²SCAN can give a metal moments that are too large, or that the real one lacks, and can choose the wrong order."], "caution": "Some of these results are doubtful; see the notes after them.", "structure": {"cell": {"a": 5.047, "b": 3.064, "c": 5.073, "beta": 108.69}, "sites": [["Li", "1a", 0, 0, 0], ["Li", "1f", 0, 0.5, 0.5], ["Mg", "1e", 0.5, 0.5, 0], ["Ir", "1g", 0.5, 0, 0.5], ["O", "2m", 0.2667, 0, 0.7565], ["O", "2n", 0.2732, 0.5, 0.2737]], "relaxed_in": "r²SCAN", "starting_structure": "a calculated one, made by putting other elements into a structure from the Materials Project or the Crystallography Open Database and relaxing it with the learned potential PET-OMat"}, "values": {"magnetic_order": "ferromagnetic", "kind_of_order_is_decided_in_this_method": false, "net_moment_μB_per_formula_unit": 1.0, "magnetisation_T": 0.16, "site_moments_μB": {"Ir": 0.46, "O1": 0.1, "O2": 0.07}, "spin_polarisation_at_fermi_level_percent": -95, "with_spin_orbit": {"sizes_of_spin_moments_μB": {"Ir": 0.35}, "net_spin_moment_μB_per_formula_unit": 0.78}, "without_it_on_the_same_k_points": {"sizes_of_spin_moments_μB": {"Ir": 0.46}, "net_spin_moment_μB_per_formula_unit": 1.0}, "list_of_orders": [{"order": "parallel spins", "energy_meV_per_magnetic_atom": 0}, {"order": "spins opposed in none of the Ir–Ir pairs at 3.06 Å, all at 5.05 Å and none at 5.07 Å", "energy_meV_per_magnetic_atom": 2.5}, {"order": "spins opposed in none of the Ir–Ir pairs at 3.06 Å, half at 5.05 Å and half at 5.07 Å", "energy_meV_per_magnetic_atom": 7.9}, {"order": "spins opposed in none of the Ir–Ir pairs at 3.06 Å, none at 5.05 Å and all at 5.07 Å", "energy_meV_per_magnetic_atom": 8.2}, {"order": "spins opposed in all of the Ir–Ir pairs at 3.06 Å, all at 5.05 Å and all at 5.07 Å", "energy_meV_per_magnetic_atom": 15.6}]}, "ground_state": {"method": "r²SCAN", "program": "The DFT code, and the DFT code for spin–orbit coupling, in r²SCAN's locally collinear form", "energy_above_hull_meV_per_atom": 37}, "notes_on_the_results": {"notes": ["By their coarse meshes of k-points, the list's energies can be several meV off.", "The polarisation is averaged over about 0.1 eV, and is negative since it favours the minority spin.", "The magnetic order is undecided, since the lowest states are too close to rank with confidence. The values are for one of them.", "This is the lowest state found from 11 collinear starts. The list's distances and energies, per Ir, are from rougher runs with fewer k-points, on the structure relaxed from parallel spins. The list leaves out further states, from +16.0 up.", "The majority spin has a gap of 2.49 eV, with the Fermi level within 0.05 eV of its lower edge.", "The spins' common axis was held where it started, and another may be lower in energy.", "With spin–orbit coupling, Ir's spin density can point many ways within each atom, and r²SCAN has no unique form for that. The run with it takes the locally collinear form, which follows the spin's direction at each point. The gap and Ir's spin can depend strongly on that choice, and on the code. The projected form, which is the DFT code's default and takes only the spin along one axis, tends to give narrower gaps, and the multicollinear form wider ones. None is known to be the most accurate.", "The integral of the spin density's size, whatever its direction, is 1.01 μB per formula unit with the coupling and 1.05 without it."]}}